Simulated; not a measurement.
{"formula": "MgCo2Al", "space_group": "P4/mmm", "property": "altermagnetism and spin splitting", "method": {"name": "r²SCAN", "program": "dft", "known_error": "Its classing of a given order agreed with a second analysis for all 137 antiferromagnets in our tests, so it is as sure as the calculated order and structure."}, "notes": ["The remaining notes are on the crystal's structure and ground state.", "r²SCAN puts the magnetic metals Cr, Fe and Co too low in energy beside many of their compounds, so one that has been made can seem unstable, most of all where that element is among its competing phases.", "r²SCAN can give a metal moments that are too large, or that the real one lacks, and can choose the wrong order."], "values": {"is_altermagnet": false, "largest_spin_moment_within_a_sphere_μB": 1.25}, "structure": {"cell": {"a": 2.901, "c": 6.17}, "sites": [["Mg", "1a", 0, 0, 0], ["Co", "2h", 0.5, 0.5, 0.2737], ["Al", "1b", 0, 0, 0.5]], "relaxed_in": "r²SCAN", "starting_structure": "a guess, made by putting other elements into a known structure and scaling its cell"}, "ground_state": {"method": "r²SCAN", "program": "dft", "energy_above_hull_meV_per_atom": 168, "magnetic_order": "antiferromagnetic"}, "notes_on_the_results": {"notes": ["In the calculated order, spins are parallel out to 2.79 Å, and opposed in all of the Co–Co pairs at 2.90 Å and in none at 3.38 Å. The real crystal's pattern can be another.", "It isn't an altermagnet, since a translation takes one spin's atoms to the other's, which makes the two spins' bands the same at every k-point. None of the orders that were searched is one."]}}